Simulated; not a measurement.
{"formula": "Cr3Fe3GeAs2", "space_group": "P-62m", "property": "orbital make-up of the electronic states", "method": {"name": "r²SCAN, with Löwdin's projections of the states", "program": "our DFT code", "known_error": "In our tests on 61 crystals, our DFT code and VASP agreed within 0.05 eV on a centre and 1 point on a share nine times in ten, but another choice of orbitals often changes a share by 10 to 60% of itself, and typically moves a centre by 0.1 eV, or by 0.3 for an early metal's d and 0.7 for a metal's p."}, "notes": ["Our DFT code projects the states on free atoms' orbitals, made orthogonal by Löwdin's method, and our own script averages over energy, so counts and shares are approximate.", "A shell's centre is the mean energy of the middle 80% of its filled states, over all its element's atoms, and its marks are the means around their 10% and 90% points. Its count includes its share of the bonds, so a formally empty shell has one too.", "Energies are from the Fermi level, and states are counted down to −12 eV, or −17 for Cr 3d, Ge 4s, Ge 4p, As 4s and As 4p. A shell may have gaps between its marks, so its centre is a mean and needn't be a level. Weight in a distant band can pull a mark far out, and the centre too.", "Densities of states are of both spins, and are converged to about 5%, except beside narrow peaks and in dips. Those at the Fermi level are averaged over about 0.1 eV, so beside a steep edge they take in its tail.", "The rest of the states lies in shells that aren't named, such as most elements' outer s, or in no orbital, as between the atoms. Most metals' empty p shells aren't projected on, so their neighbours' counts and shares take in part of that weight.", "The remaining notes are on the crystal's structure and ground state.", "r²SCAN puts the magnetic metals Cr, Fe and Co too low in energy beside many of their compounds, so one that has been made can seem unstable, most of all where that element is among its competing phases.", "r²SCAN can give a metal moments that are too large, or that the real one lacks, and can choose the wrong order.", "r²SCAN's large moments on Cr made several metals' volumes over 5% too large in our tests."], "values": {"filled_shells": {"Cr 3d": {"electrons_per_atom": 5.0, "centre_eV": -2.03, "lower_mark_eV": -4.7, "upper_mark_eV": -0.6}, "Fe 3d": {"electrons_per_atom": 6.8, "centre_eV": -2.48, "lower_mark_eV": -4.6, "upper_mark_eV": -0.5}, "Ge 4s": {"electrons_per_atom": 1.4, "centre_eV": -9.92, "lower_mark_eV": -10.6, "upper_mark_eV": -5.3}, "Ge 4p": {"electrons_per_atom": 3.4, "centre_eV": -4.0, "lower_mark_eV": -6.2, "upper_mark_eV": -1.2}, "As 4s": {"electrons_per_atom": 1.6, "centre_eV": -12.2, "lower_mark_eV": -13.0, "upper_mark_eV": -7.5}, "As 4p": {"electrons_per_atom": 4.0, "centre_eV": -4.42, "lower_mark_eV": -6.4, "upper_mark_eV": -1.6}}, "states_at_the_fermi_level_per_eV_per_atom": 0.63, "mean_states_per_eV_per_atom_in_ranges_from_the_fermi_level": {"−1.5 to 0 eV": 0.91, "−0.3 to 0 eV": 0.79, "0 to 0.3 eV": 0.48, "0 to 1.5 eV": 0.58}, "shares_at_the_fermi_level_percent": {"Fe 3d": 49, "Cr 3d": 30, "As 4p": 7, "Ge 4p": 4, "As 4s": 1, "the rest": 9}, "states_at_the_fermi_level_per_eV_per_atom_of_its_element": {"Cr 3d": 0.56, "Fe 3d": 0.93, "Ge 4s": 0.022, "Ge 4p": 0.24, "As 4s": 0.016, "As 4p": 0.2}}, "structure": {"cell": {"a": 6.143, "c": 3.919}, "sites": [["Cr", "3f", 0.4227, 0, 0], ["Fe", "3g", 0.7639, 0, 0.5], ["Ge", "1a", 0, 0, 0], ["As", "2d", "1/3", "2/3", 0.5]], "relaxed_in": "r²SCAN", "starting_structure": "a calculated one from the Materials Project"}, "ground_state": {"method": "r²SCAN", "program": "our DFT code", "energy_above_hull_meV_per_atom": 114, "magnetic_order": "ferrimagnetic"}, "notes_on_the_results": {"notes": ["Within 1.5 eV of the Fermi level the density of states, per eV and atom and averaged over about 0.1 eV, is highest (1.11) at −0.55 eV. Within 1.5 eV of the Fermi level it is lowest (0.24) at +0.40 eV."]}, "run_times": {"this_property": ["Our DFT code, r²SCAN single point with density of states (9 atoms, 441 k-points, 2,873-point k-mesh for the density of states, spin-polarised): 85 s on 16 vCPUs (Intel Xeon)."]}}